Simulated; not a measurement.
{"formula": "ZrV6P4", "space_group": "P-6m2", "property": "relaxed structure and formation energy", "method": {"name": "r²SCAN", "program": "dft", "known_error": "On magnetic metals in our tests, it missed measured formation enthalpies by 0.08 eV per atom and volumes by 2% on average. Its competing phases and elements may have used any of our builds. Put on one zero, their energies agreed within 0.13 meV per atom in nine of ten, but about one magnetic run in fifty ended in another state."}, "notes": ["A learned potential took the relaxation's first steps, and DFT finished it. No distortion of lower symmetry was looked for, except any that an order of spins or orbitals brings, so the crystal may be unstable against one.", "The hull is built from a list of measured and predicted phases of these elements, in the same method. Most of those were relaxed by a learned potential and then loosely by DFT, which in a few left the potential's cell as it was.", "In our tests the cohesive energies of 22 transition metals missed by 0.4 eV per atom on average, and a compound carries its elements' errors in proportion.", "The states at the Fermi level are averaged over about 0.1 eV.", "A label such as V1 counts that element's sites, in the structure's order.", "The formation energy is relative to ω-Zr (lower in r²SCAN than its usual form), bcc V and black P (measured enthalpies usually start from red P or else from white P, which lies higher).", "Our list of phases has no other structure of this formula, so none was compared.", "r²SCAN can give a metal moments that are too large, or that the real one lacks, and can choose the wrong order."], "structure": {"cell": {"a": 7.257, "c": 3.286}, "sites": [["Zr", "1a", 0, 0, 0], ["V", "3j", 0.5323, 0.4677, 0], ["V", "3k", 0.2019, 0.7981, 0.5], ["P", "1c", "1/3", "2/3", 0], ["P", "3k", 0.819, 0.181, 0.5]], "relaxed_in": "r²SCAN", "before_relaxation": {"source": "a calculated one, made by putting other elements into a structure from the Materials Project or the Crystallography Open Database and relaxing it with the learned potential PET-OMat", "space_group": "P-6m2", "cell": {"a": 7.296, "c": 3.258}, "sites": [["Zr", "1a", 0, 0, 0], ["V", "3j", 0.5337, 0.4663, 0], ["V", "3k", 0.2011, 0.7989, 0.5], ["P", "1c", "1/3", "2/3", 0], ["P", "3k", 0.8219, 0.1781, 0.5]]}}, "values": {"formation_energy_eV_per_atom": -0.956, "energy_above_hull_meV_per_atom": 48, "cohesive_energy_eV_per_atom": 5.25, "band_gap_eV": 0.0, "states_at_fermi_level_per_eV_per_atom": 0.52, "unenhanced_sommerfeld_coefficient_mJ_per_K2_per_mol_of_atoms": 1.22, "density_g_per_cm3": 5.77, "volume_Å3_per_atom": 13.63, "magnetic_order": "ferrimagnetic", "kind_of_order_is_decided_in_this_method": true, "net_moment_μB_per_formula_unit": 2.28, "dimensions_of_bonding": 3, "is_polar": false, "nearest_neighbours_Å": {"V–P": 2.33, "Zr–P": 2.81}, "neighbours": {"Zr": "6 P at 2.81 Å, 6 V at 3.02 Å and 2 Zr at 3.29 Å [ZrP₆ trigonal prism]", "V1": "5 P (4 at 2.45 and 1 at 2.50 Å) and 8 V (4 at 2.75, 2 at 2.93 and 2 at 3.29 Å)", "V2": "4 P (2 at 2.33 and 2 at 2.42 Å), 8 V (4 at 2.75, 2 at 2.86 and 2 at 3.29 Å) and 2 Zr at 3.02 Å [VP₄ tetrahedron, angles 90 to 114°]", "P1": "9 V (6 at 2.33 and 3 at 2.50 Å)", "P2": "6 V (2 at 2.42 and 4 at 2.45 Å) and 2 Zr at 2.81 Å"}, "lowest_mixture_of_other_formulas": [{"formula": "V12P7", "space_group": "P-6", "share_of_atoms": 0.74, "formation_energy_eV_per_atom": -0.916, "structure_is_from": "the Materials Project"}, {"formula": "ZrVP", "space_group": "Pnma", "share_of_atoms": 0.234, "formation_energy_eV_per_atom": -1.218, "structure_is_from": "the Materials Project"}, {"formula": "ZrP", "space_group": "P6_3/mmc", "share_of_atoms": 0.026, "formation_energy_eV_per_atom": -1.557, "structure_is_from": "the Materials Project"}], "energy_above_that_mixture_meV_per_atom": 48}, "notes_on_the_results": {"notes": ["Through its 6 P, Zr shares faces with 2 Zr, edges with 12 V, and corners with 12 V. Through its 5 P, V1 shares edges with 2 Zr and 8 V, and corners with 4 Zr and 12 V (V–P–V 120 to 137°). Through its 4 P, V2 shares edges with 2 Zr and 6 V, and corners with 14 V (V–P–V 90 to 138°)."]}, "run_times": {"relaxation_and_ground_state": ["r²SCAN single point, 3 runs (11 atoms, spin-polarised): from 35 s (112 k-points) to 2.0 min (275 k-points, light settings) on 4 vCPUs (AMD EPYC), summing to 3.8 min.", "r²SCAN single point, 2 runs (spin-polarised, light settings): 58 s (11 atoms, 275 k-points) and 7.5 min (22 atoms, 150 k-points) on 16 vCPUs (AMD EPYC).", "r²SCAN relaxation (11 atoms, 300 k-points, spin-polarised, 7 steps): 17 s on 16 vCPUs (AMD EPYC).", "r²SCAN single point, 10 runs (11 atoms, light settings): from 10 s (275 k-points) to 35 s (275 k-points, spin-polarised) on 4 vCPUs (AMD EPYC), summing to 4.0 min.", "r²SCAN single point, 5 runs (spin-polarised): from 13 s (11 atoms, 735 k-points) to 29 s (22 atoms, 150 k-points, light settings) on 16 vCPUs (AMD EPYC), summing to 98 s.", "r²SCAN single point with band energies (11 atoms, 735 k-points, bands at 144 k-points, spin-polarised): 22 s on 16 vCPUs (AMD EPYC).", "Together these used 3.4 vCPU-hours."]}}